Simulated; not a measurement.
{"formula": "Fe2Si3", "space_group": "P-4c2", "property": "relaxed structure and formation energy", "method": {"name": "r²SCAN", "program": "dft", "known_error": "On alloys and other crystals with few anions or none in our tests, it missed measured formation enthalpies by 0.05 eV per atom and volumes by 1.5% on average. Its competing phases and elements may have used any of our builds. Put on one zero, their energies agreed within 0.13 meV per atom in nine of ten, but about one magnetic run in fifty ended in another state."}, "notes": ["A learned potential took the relaxation's first steps, and DFT finished it. No distortion of lower symmetry was looked for, except any that an order of spins or orbitals brings, so the crystal may be unstable against one.", "The hull is built from a list of measured and predicted phases of these elements, in the same method. Most of those were relaxed by a learned potential and then loosely by DFT, which in a few left the potential's cell as it was.", "In our tests the cohesive energies of 22 transition metals missed by 0.4 eV per atom on average, and a compound carries its elements' errors in proportion.", "A label such as Fe1 counts that element's sites, in the structure's order.", "The formation energy is relative to ferromagnetic bcc Fe and diamond Si.", "r²SCAN puts the magnetic metals Cr, Fe and Co too low in energy beside many of their compounds, so one that has been made can seem unstable, most of all where that element is among its competing phases. In our tests, the formation energies of CoSb, Co₂P, Zr₂Co, HfCo₂, FeGe, FeSi and Cr₃Si lay about 0.1 to 0.2 eV per atom above measured ones, but those of Pt's alloys with Cr or Fe (CrPt₃, FePt, FePt₃ and Fe₃Pt) lay about as far below.", "r²SCAN can choose the wrong magnetic order, or give one to a crystal that really has none."], "caution": "Some of these results are doubtful; see the notes after them.", "structure": {"cell": {"a": 5.286, "c": 8.384}, "sites": [["Fe", "2a", 0, 0, 0.25], ["Fe", "2d", 0.5, 0.5, 0], ["Fe", "4i", 0, 0.5, 0.1289], ["Si", "4e", 0.3252, 0.3252, 0.25], ["Si", "8j", 0.1474, 0.2912, 0.9098]], "relaxed_in": "r²SCAN", "before_relaxation": {"source": "a guess, made by putting other elements into a known structure and scaling its cell", "space_group": "P-4c2", "cell": {"a": 5.326, "c": 8.476}, "sites": [["Fe", "2a", 0, 0, 0.25], ["Fe", "2d", 0.5, 0.5, 0], ["Fe", "4i", 0, 0.5, 0.1275], ["Si", "4e", 0.3288, 0.3288, 0.25], ["Si", "8j", 0.1442, 0.2964, 0.9069]]}}, "values": {"formation_energy_eV_per_atom": -0.174, "energy_above_hull_meV_per_atom": 106, "cohesive_energy_eV_per_atom": 4.84, "band_gap_eV": 0.26, "gap_is_direct": false, "least_direct_gap_eV": 0.38, "density_g_per_cm3": 5.55, "volume_Å3_per_atom": 11.71, "magnetic_order": "ferrimagnetic", "kind_of_order_is_decided_in_this_method": true, "net_moment_μB_per_formula_unit": 0.0, "dimensions_of_bonding": 3, "is_polar": false, "nearest_neighbours_Å": {"Fe–Si": 2.18}, "neighbours": {"Fe1": "6 Si (4 at 2.18 and 2 at 2.43 Å) and 4 Fe at 2.83 Å", "Fe2": "8 Si (4 at 2.29 and 4 at 2.47 Å) and 4 Fe at 2.86 Å", "Fe3": "8 Si at 2.20 to 2.71 Å and 4 Fe (2 at 2.83 and 2 at 2.86 Å)", "Si1": "5 Fe (2 at 2.20, 1 at 2.43 and 2 at 2.47 Å) and 3 Si at 2.61 Å", "Si2": "5 Fe at 2.18 to 2.71 Å and 2 Si at 2.61 and 2.70 Å"}, "lowest_mixture_of_other_formulas": [{"formula": "FeSi2", "space_group": "Cmce", "share_of_atoms": 0.6, "formation_energy_eV_per_atom": -0.284, "structure_is_from": "the Materials Project"}, {"formula": "FeSi", "space_group": "P2_13", "share_of_atoms": 0.4, "formation_energy_eV_per_atom": -0.276, "structure_is_from": "the Materials Project"}], "energy_above_that_mixture_meV_per_atom": 106}, "notes_on_the_results": {"notes": ["Another structure of this formula, one built by analogy with a form of Ru₂Si₃, in space group Pbcn, lies 26 meV per atom below the crystal. That structure has a formation energy of −0.200 eV per atom and 11.7 Å³ per atom, and is listed with 40 atoms in its primitive cell. On its own mesh of k-points, that structure's gap is 0.6 eV in r²SCAN (a full calculation, which looks between those k-points, may find it up to 1 eV narrower, or closed).", "The band gap runs from the top of the valence bands at Γ in the spin of the negative moments to the bottom of the conduction bands at Γ in the other. The least direct gap within one spin lies at Γ.", "Calculated moments can open a gap as narrow as this crystal's in one that is really a metal, as r²SCAN's do in TaSe₂, though a real gap may also be wider."]}, "run_times": {"relaxation_and_ground_state": ["The learned potential PET-OMat, first guess at the structure, which DFT may not use (20 atoms): 17 s on 4 vCPUs (AMD EPYC).", "r²SCAN single point, 2 runs (20 atoms, 36 k-points, spin-polarised): 83 to 98 s each on 4 vCPUs (AMD EPYC).", "r²SCAN single point, 3 runs (20 atoms, 150 k-points, spin-polarised, light settings): 96 s to 2.5 min each on 16 vCPUs (AMD EPYC), summing to 6.4 min.", "r²SCAN relaxation, 4 runs (20 atoms): from 8 s (72 k-points, 5 steps) to 46 s (150 k-points, spin-polarised, 9 steps) on 16 vCPUs (AMD EPYC), summing to 88 s.", "r²SCAN single point, 6 runs (20 atoms): from 8 s (96 k-points, light settings) to 56 s (150 k-points, spin-polarised) on 4 vCPUs (AMD EPYC), summing to 2.4 min.", "r²SCAN single point, 2 runs (20 atoms, 150 k-points, spin-polarised, light settings): 10 to 57 s each on 16 vCPUs (AMD EPYC).", "r²SCAN single point with band energies, 2 runs (20 atoms, 150 k-points, spin-polarised): 22 s (bands at 3 k-points) and 35 s (bands at 78 k-points) on 16 vCPUs (AMD EPYC).", "Together these used 3.0 vCPU-hours."]}}